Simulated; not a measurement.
{"formula": "C10H10CdCl2N2", "space_group": "P2_1/c", "property": "electric field gradients and quadrupole couplings", "method": {"name": "r²SCAN+rVV10", "program": "dft", "known_error": "In our tests on 74 crystals, 83 quadrupole couplings of various elements lay typically 10% from the measured ones, and within 25% four times in five, though small ones can be far off."}, "notes": ["The gradients are for atoms at rest. Vzz is the tensor's principal value of largest size. A coupling is the size of eQVzz/h, for the isotope's tabulated quadrupole moment Q (Stone, IAEA, INDC(NDS)-0833, 2021). A site's number counts its element's sites in the structure's order.", "Our tests had no ²H, and no ¹⁴N in a molecule. Where water or a CH₃, NH₃ or NH₄ group turns, a measured coupling is an average, and can be far smaller.", "The remaining notes are on the crystal's structure and ground state.", "The gap in r²SCAN+rVV10 is typically 20 to 30% too narrow, by our tests."], "structure": {"cell": {"a": 3.757, "b": 8.503, "c": 17.674, "beta": 96.08}, "sites": [["N", "4e", 0.0539, 0.202, 0.0908], ["H", "4e", 0.0881, 0.0901, 0.3923], ["H", "4e", 0.2004, 0.5344, 0.239], ["H", "4e", 0.1769, 0.6336, 0.9844], ["H", "4e", 0.285, 0.051, 0.1723], ["H", "4e", 0.3842, 0.2402, 0.7732], ["Cd", "2a", 0, 0, 0], ["C", "4e", 0.0002, 0.5275, 0.8756], ["C", "4e", 0.0491, 0.6507, 0.927], ["C", "4e", 0.1596, 0.059, 0.6973], ["C", "4e", 0.2064, 0.1723, 0.1612], ["C", "4e", 0.2632, 0.2119, 0.7164], ["Cl", "4e", 0.4623, 0.151, 0.9228]], "relaxed_in": "r²SCAN+rVV10", "starting_structure": "a measured one from the Crystallography Open Database"}, "values": {"sites": {"N": {"Vzz_1e21_V_per_m2": -7.21, "asymmetry": 0.25, "isotope": "14N", "quadrupole_coupling_size_MHz": 3.56, "highest_NQR_line_MHz": 2.89}, "H1": {"Vzz_1e21_V_per_m2": 2.75, "asymmetry": 0.07, "isotope": "2H", "quadrupole_coupling_size_MHz": 0.19, "highest_NQR_line_MHz": 0.146}, "H2": {"Vzz_1e21_V_per_m2": 2.86, "asymmetry": 0.03, "isotope": "2H", "quadrupole_coupling_size_MHz": 0.198, "highest_NQR_line_MHz": 0.15}, "H3": {"Vzz_1e21_V_per_m2": 2.76, "asymmetry": 0.07, "isotope": "2H", "quadrupole_coupling_size_MHz": 0.191, "highest_NQR_line_MHz": 0.146}, "H4": {"Vzz_1e21_V_per_m2": 2.76, "asymmetry": 0.08, "isotope": "2H", "quadrupole_coupling_size_MHz": 0.19, "highest_NQR_line_MHz": 0.147}, "H5": {"Vzz_1e21_V_per_m2": 2.79, "asymmetry": 0.06, "isotope": "2H", "quadrupole_coupling_size_MHz": 0.193, "highest_NQR_line_MHz": 0.147}, "Cd": {"Vzz_1e21_V_per_m2": -7.6, "asymmetry": 0.05}, "C1": {"Vzz_1e21_V_per_m2": 3.24, "asymmetry": 0.08}, "C2": {"Vzz_1e21_V_per_m2": 3.13, "asymmetry": 0.79}, "C3": {"Vzz_1e21_V_per_m2": 3.84, "asymmetry": 0.1}, "C4": {"Vzz_1e21_V_per_m2": 3.09, "asymmetry": 0.78}, "C5": {"Vzz_1e21_V_per_m2": 3.09, "asymmetry": 0.02}, "Cl": {"Vzz_1e21_V_per_m2": -6.26, "asymmetry": 0.1, "Vzz_axis": "at 62° to the line to its nearest atom, an H", "isotope": "35Cl", "quadrupole_coupling_size_MHz": 12.4, "highest_NQR_line_MHz": 6.19}}}, "ground_state": {"method": "r²SCAN+rVV10", "program": "dft", "energy_above_hull_meV_per_atom": 186, "magnetic_order": "none"}, "notes_on_the_results": {"notes": ["Among the atoms of Cl, Vzz lies along 2 different directions.", "By Löwdin's projections, Cl's p orbital along the axis of Vzz holds 1.95 electrons, and the two across it 1.88 each on average. These counts move charge from anions to cations, so they compare only between sites with like neighbours, and to about 0.03 electron. In our tests an imbalance of under 0.2 electron followed the gradient poorly."]}, "run_times": {"this_property": ["r²SCAN+rVV10 single point with electric field gradients (50 atoms, 80 k-points): 18 s on 16 vCPUs (AMD EPYC).", "r²SCAN+rVV10 single point (50 atoms, 80 k-points): 32 s on 16 vCPUs (AMD EPYC).", "Together these used 13 vCPU-minutes."]}}